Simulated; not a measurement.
{"formula": "Hg3MnTe4", "space_group": "P-43m", "property": "band gap", "method": {"name": "HSE06, without phonons or spin–orbit coupling", "program": "dft", "known_error": "In our tests on eight chalcogenides of divalent manganese, HSE06 missed the measured gap by 0.3 eV on average, and was about 1 eV too narrow in the one oxide."}, "notes": ["Whether the gap is direct is judged in the zone of the magnetic cell, which is twice as large as the crystal's primitive cell and folds its bands.", "Spin–orbit coupling, which is left out, may narrow this gap.", "In our tests on 257 tellurides, it took 0.2 eV off the gap in the median, and up to 0.6.", "HSE06 can hold up moments and open a false gap in a compound that is really a metal, as many with one d electron or a mixed valence are.", "HSE06 with spin–orbit coupling isn't set up here for magnets.", "The remaining notes are on the crystal's structure and ground state.", "The ground state's band edges weren't searched for again with spin–orbit coupling, so its gap with that may be too wide. The ground state's two gaps alone don't show whether spin–orbit coupling has inverted the bands.", "r²SCAN+rVV10 can choose the wrong magnetic order, or give one to a crystal that really has none."], "structure": {"cell": {"a": 6.463}, "sites": [["Hg", "3c", 0, 0.5, 0.5], ["Mn", "1a", 0, 0, 0], ["Te", "4e", 0.2432, 0.2432, 0.2432]], "relaxed_in": "r²SCAN+rVV10", "starting_structure": "a calculated one, made by putting other elements into a structure from the Materials Project or the Crystallography Open Database and relaxing it with the learned potential PET-OMat"}, "values": {"band_gap_eV": 0.8, "gap_type": "direct", "least_direct_gap_eV": 0.8, "band_gap_with_spin_orbit_eV": null}, "ground_state": {"method": "r²SCAN+rVV10", "program": "dft", "energy_above_hull_meV_per_atom": 13, "band_gap_eV": 0.35, "band_gap_with_spin_orbit_eV": 0.17, "magnetic_order": "antiferromagnetic"}, "run_times": {"this_property": ["HSE06 single point with band energies (16 atoms, 16 k-points, bands at 2 k-points, spin-polarised): 63 s on 16 vCPUs (AMD EPYC).", "HSE06 single point with band energies (16 atoms, 16 k-points, bands at 2 k-points, spin-polarised): 80 s on 32 vCPUs (Intel Xeon).", "PBEsol+U single point, 2 runs (16 atoms, 8 k-points, spin-polarised): 7 s each on 4 vCPUs (AMD EPYC).", "PBEsol+U search for the lowest filling of the orbitals (16 atoms, 8 k-points, spin-polarised, light settings): 22 s on 4 vCPUs (AMD EPYC).", "Together these used 62 vCPU-minutes."]}}